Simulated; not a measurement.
{"formula": "Ba2ScF8", "space_group": "C2/m", "property": "phonon spectrum", "method": {"name": "harmonic phonons by finite displacements in r²SCAN", "program": "Our DFT code for the forces and phonopy 4.13 for the interpolation, with our own scripts for the force constants and sums", "known_error": "In our tests of r²SCAN, 11 of 136 crystals with a measured structure had an imaginary mode, and in 7 crystals whose lowest mode was at 20i to 73i cm⁻¹, VASP's lay within 9 cm⁻¹ of it."}, "notes": ["The force constants are from frozen waves at 6 distinct wavevectors, on a superlattice that is at least 8 Å across.", "The zone's boundary is listed only where a wave doubles the cell.", "The dispersion's lines are in the reciprocal axes of the conventional cell, and run from Γ up to the wave that doubles the primitive cell. A point with * is interpolated, which is least sure for the lowest branches, and can make a real mode imaginary. On a superlattice under 10 Å across, a low mode with * can be off by half or more, as one was in our test of HfVGe. Without the LO–TO splitting, its longitudinal modes may be too low at ζ = 0, and any interpolated point is less sure.", "A negative frequency is an imaginary one.", "Wavevectors q are in the reciprocal axes of the conventional cell.", "The remaining notes are on the crystal's structure and ground state.", "Where the moments lie on non-metals, the gap in r²SCAN can be far narrower than a hybrid functional's.", "r²SCAN can choose the wrong magnetic order, or give one to a crystal that really has none."], "caution": "Some of these results are doubtful; see the notes after them.", "values": {"has_imaginary_modes": true, "most_imaginary_frequency_cm-1": -110, "most_imaginary_at": "q = (1/2, 1/2, 0)", "highest_frequency_cm-1": 565, "optical_frequencies_at_gamma_cm-1": [-100, -49, 32, 67, 98, 98, 100, 109, 118, 121, 153, 170, 193, 197, 198, 208, 213, 215, 227, 232, 248, 264, 264, 284, 303, 391, 435, 479, 507, 508], "frequencies_at_zone_boundary_cm-1": {"q = (1/2, 1/2, 0)": [-110, -23, 48, 65, 67, 76, 81, 89, 92, 120, 123, 131, 142, 170, 174, 178, 190, 205, 213, 225, 225, 230, 248, 249, 276, 281, 311, 316, 391, 438, 486, 492, 499], "q = (1/2, 1/2, 1/2)": [-109, 7, 65, 72, 72, 80, 88, 114, 121, 125, 133, 147, 170, 175, 181, 182, 188, 199, 211, 224, 228, 243, 249, 252, 270, 280, 295, 299, 412, 467, 473, 483, 491], "q = (1, 0, 1/2)": [-102, -35, 26, 41, 60, 73, 88, 88, 104, 107, 121, 135, 155, 156, 179, 195, 202, 208, 213, 215, 228, 229, 241, 250, 251, 268, 276, 301, 429, 468, 478, 497, 513], "q = (1, 0, 0)": [-100, -52, 28, 49, 55, 57, 63, 70, 82, 105, 117, 119, 140, 153, 171, 178, 193, 202, 202, 208, 219, 234, 249, 263, 265, 286, 287, 302, 390, 436, 479, 507, 565], "q = (0, 0, 1/2)": [-99, -39, 29, 57, 63, 74, 86, 88, 97, 108, 120, 131, 154, 155, 186, 196, 198, 202, 207, 222, 235, 237, 242, 248, 257, 266, 268, 301, 441, 467, 479, 497, 497]}, "dispersion_cm-1": {"(ζ, 0, 0)": {"ζ = 0": [-100, -49, 0, 0, 0, 32, 67, 98, 98, 100, 109, 118, 121, 153, 170, 193, 197, 198, 208, 213, 215, 227, 232, 248, 263, 264, 284, 303, 391, 435, 479, 507, 508], "ζ = 1/2*": [-100, -50, 20, 27, 32, 37, 70, 87, 92, 105, 116, 120, 131, 153, 170, 185, 193, 203, 205, 209, 217, 231, 248, 254, 264, 268, 288, 303, 390, 436, 478, 500, 544], "ζ = 11/12*": [-100, -52, 28, 48, 55, 55, 65, 71, 83, 105, 117, 119, 140, 153, 171, 179, 193, 202, 202, 208, 219, 234, 249, 263, 265, 284, 288, 303, 390, 436, 479, 506, 564], "ζ = 1": [-100, -52, 28, 49, 55, 57, 63, 70, 82, 105, 117, 119, 140, 153, 171, 178, 193, 202, 202, 208, 219, 234, 249, 263, 265, 286, 287, 302, 390, 436, 479, 507, 565]}, "(0, ζ, 0)": {"ζ = 0": [-100, -49, 0, 0, 0, 32, 67, 98, 98, 100, 109, 118, 121, 153, 170, 193, 197, 198, 208, 213, 215, 227, 232, 248, 263, 264, 284, 303, 391, 435, 479, 507, 508], "ζ = 1/2*": [-110, -24, 51, 61, 69, 76, 81, 86, 94, 116, 128, 131, 141, 171, 172, 179, 190, 208, 209, 225, 228, 230, 245, 249, 277, 281, 312, 315, 391, 439, 487, 491, 499], "ζ = 1": [-100, -52, 28, 49, 55, 57, 63, 70, 82, 105, 117, 119, 140, 153, 171, 178, 193, 202, 202, 208, 219, 234, 249, 263, 265, 286, 287, 302, 390, 436, 479, 507, 565]}, "(0, 0, ζ)": {"ζ = 0": [-100, -49, 0, 0, 0, 32, 67, 98, 98, 100, 109, 118, 121, 153, 170, 193, 197, 198, 208, 213, 215, 227, 232, 248, 263, 264, 284, 303, 391, 435, 479, 507, 508], "ζ = 1/4*": [-99, -36, 30, 48, 49, 65, 82, 89, 90, 98, 115, 123, 132, 154, 187, 195, 200, 202, 207, 213, 223, 233, 240, 248, 259, 265, 278, 302, 406, 458, 479, 498, 508], "ζ = 1/2": [-99, -39, 29, 57, 63, 74, 86, 88, 97, 108, 120, 131, 154, 155, 186, 196, 198, 202, 207, 222, 235, 237, 242, 248, 257, 266, 268, 301, 441, 467, 479, 497, 497]}}, "density_of_states": {"bin_width_cm-1": 40, "percent_of_modes": [1, 10, 13, 11, 10, 15, 13, 6, 0, 1, 2, 4, 7, 1, 0], "percent_imaginary": 6.1}, "mean_frequency_cm-1": null, "zero_point_energy_meV_per_atom": null, "vibrational_entropy_J_per_K_mol_atoms": null, "isochoric_heat_capacity_J_per_K_mol_atoms": null}, "structure": {"cell": {"a": 15.322, "b": 4.324, "c": 5.323, "beta": 109.93}, "sites": [["Ba", "4i", 0.3272, 0, 0.317], ["Sc", "2a", 0, 0, 0], ["F", "4i", 0.0843, 0, 0.3795], ["F", "4i", 0.1173, 0, 0.9175], ["F", "4i", 0.2773, 0, 0.7526], ["F", "4i", 0.4963, 0, 0.1748]], "relaxed_in": "r²SCAN", "starting_structure": "a calculated one from the Alexandria database"}, "ground_state": {"method": "r²SCAN", "program": "our DFT code", "energy_above_hull_meV_per_atom": 111, "magnetic_order": "ferromagnetic", "kind_of_order_is_decided_in_this_method": false}, "notes_on_the_results": {"notes": ["No Born charges could be had, so the LO–TO splitting is left out near Γ, and the top of each band of modes may be too low. So may the highest frequency, and any gap between the bands may be too wide or not be real.", "There are imaginary modes at 6 of the 6 wavevectors that were calculated. The lowest calculated mode is 110i cm⁻¹ at q = (1/2, 1/2, 0). It has 84% of its kinetic energy on F and 15% on Sc. F moves furthest. So the crystal would distort at 0 K, unless zero-point motion prevents it. Heat can make such a structure stable, which harmonic phonons can't show.", "The sums over the modes don't count as values, since they need every mode to be real. With every imaginary mode, which is 6.1% of all, taken as a real one of the same size, the sums over the zone give a mean frequency of 211 cm⁻¹, a zero-point energy of 39.2 meV per atom, and at 298 K an entropy of 31.4 and a heat capacity of 22.4 J/(K·mol of atoms). The lowest gap in the spectrum runs from 316 to 390 cm⁻¹.", "The forces are those of its calculated ferromagnetic order at 0 K.", "The remaining notes are on the crystal's structure and ground state.", "The magnetic order is undecided, since the lowest states are too close to rank with confidence.", "The gap depends on the order: in r²SCAN and on the same k-points, another state, with opposed spins and no net moment, has a gap that is 0.15 eV wider."]}, "run_times": {"this_property": ["Our DFT code, r²SCAN single point, 99 runs (spin-polarised): from 8 s (11 atoms, 384 k-points) to 98 s (22 atoms, 192 k-points) on 16 vCPUs, summing to 75 min.", "Our DFT code, PBEsol single point (11 atoms, 64 k-points, spin-polarised): 15 s on 4 vCPUs (Intel Xeon).", "Our DFT code, PBEsol relaxation, 4 runs (11 atoms, spin-polarised): from 10 s (576 k-points, 3 steps) to 13 s (243 k-points, 4 steps) on 16 vCPUs, summing to 47 s.", "Our DFT code, PBEsol single point with band energies, 2 runs (11 atoms, 576 k-points, spin-polarised): 17 s (bands at 34 k-points) and 37 s (bands at 348 k-points) on 16 vCPUs (Intel Xeon).", "phonopy, phonon spectrum and thermal properties from given force constants (11 atoms): 4 s on 4 vCPUs (AMD EPYC).", "phonopy, phonon density of states from given force constants (11 atoms): 2 s on 4 vCPUs (AMD EPYC).", "phonopy, phonon dispersion from given force constants (11 atoms): 2 s on 4 vCPUs (AMD EPYC).", "Together these used 21 vCPU-hours."]}}